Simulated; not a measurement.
{"formula": "Sr2IrTaO6", "space_group": "Fm-3m", "property": "relaxed structure and formation energy", "method": {"name": "r²SCAN", "program": "dft", "known_error": "On oxides and halides in our tests, it missed measured formation enthalpies by 0.07 eV per atom and volumes by 1% on average. Its competing phases and elements may have used any of our builds. Put on one zero, their energies agreed within 0.13 meV per atom in nine of ten, but about one magnetic run in fifty ended in another state."}, "notes": ["A learned potential took the relaxation's first steps, and DFT finished it. No distortion of lower symmetry was looked for, except any that an order of spins or orbitals brings, so the crystal may be unstable against one.", "The values with spin–orbit coupling rest on a further run, with no atom moved. All the others leave it out.", "The hull is built from a list of measured and predicted phases of these elements, in the same method. Most of those were relaxed by a learned potential and then loosely by DFT, which in a few left the potential's cell as it was.", "In our tests the cohesive energies of 22 transition metals missed by 0.4 eV per atom on average, and a compound carries its elements' errors in proportion.", "The formation energy is relative to fcc Sr (ferromagnetic in r²SCAN, unlike the real metal; the moments lower that metal by about 8 meV per Sr atom), fcc Ir, bcc Ta and O₂ molecules.", "Our list of phases has no other structure of this formula, so none was compared.", "In our tests on compounds of Rh, Ir, Pd, Pt or Au with oxygen or a halogen, the gap in r²SCAN was typically 30 to 50% narrower than HSE06's, which may itself be too wide.", "With spin–orbit coupling a gap in r²SCAN is usually too narrow, so it needn't be nearer the real one than the gap without."], "values": {"formation_energy_eV_per_atom": -2.668, "energy_above_hull_meV_per_atom": 21, "cohesive_energy_eV_per_atom": 6.24, "band_gap_eV": 2.14, "gap_is_direct": false, "least_direct_gap_eV": 2.15, "density_g_per_cm3": 8.42, "volume_Å3_per_atom": 12.71, "magnetic_order": "none", "formation_energy_with_spin_orbit_eV_per_atom": -2.674, "band_gap_with_spin_orbit_eV": 2.01, "least_direct_gap_with_spin_orbit_eV": 2.04, "dimensions_of_bonding": 3, "is_polar": false, "nearest_neighbours_Å": {"Ta–O": 1.97, "Ir–O": 2.02, "Sr–O": 2.82}, "neighbours": {"Sr": "12 O at 2.82 Å [SrO₁₂ cuboctahedron]", "Ir": "6 O at 2.02 Å [IrO₆ octahedron]", "Ta": "6 O at 1.97 Å [TaO₆ octahedron]", "O": "1 Ta at 1.97 Å, 1 Ir at 2.02 Å (Ta–O–Ir 180°) and 4 Sr at 2.82 Å"}, "shortest_distances_of_other_pairs_Å": {"Sr–Ir": 3.46, "Sr–Ta": 3.46, "Sr–Sr": 3.99, "Ir–Ta": 3.99}, "lowest_mixture_of_other_formulas": [{"formula": "Sr5Ta4O15", "space_group": "P-3c1", "share_of_atoms": 0.6, "formation_energy_eV_per_atom": -3.329, "structure_is_from": "the Materials Project"}, {"formula": "SrIrO3", "space_group": "Cmcm", "share_of_atoms": 0.375, "formation_energy_eV_per_atom": -1.845, "structure_is_by_analogy": true}, {"formula": "Ir", "share_of_atoms": 0.025}], "energy_above_that_mixture_meV_per_atom": 21}, "structure": {"cell": {"a": 7.981}, "sites": [["Sr", "8c", 0.25, 0.25, 0.25], ["Ir", "4a", 0, 0, 0], ["Ta", "4b", 0.5, 0.5, 0.5], ["O", "24e", 0.2537, 0, 0]], "relaxed_in": "r²SCAN", "before_relaxation": {"source": "a calculated one from the Alexandria database", "space_group": "Fm-3m", "cell": {"a": 8.056}, "sites": [["Sr", "8c", 0.25, 0.25, 0.25], ["Ir", "4a", 0, 0, 0], ["Ta", "4b", 0.5, 0.5, 0.5], ["O", "24e", 0.2536, 0, 0]]}}, "notes_on_the_results": {"notes": ["Through its 12 O, Sr shares faces with 6 Sr, 4 Ir and 4 Ta, and corners with 12 Sr. Through its 6 O, Ir shares faces with 8 Sr, and corners with 6 Ta. Through its 6 O, Ta shares faces with 8 Sr, and corners with 6 Ir.", "No moments survive from a start with parallel spins.", "The band gap is indirect, from X to Γ. The least direct gap lies at X."]}, "run_times": {"relaxation_and_ground_state": ["The learned potential PET-MAD, first guess at the structure, which DFT may not use (10 atoms): 26 s on 4 vCPUs (AMD EPYC).", "r²SCAN single point, 3 runs (10 atoms): from 4 s (4×4×4 k-mesh) to 8 s (4×4×4 k-mesh, spin-polarised) on 4 vCPUs (AMD EPYC), summing to 18 s.", "r²SCAN relaxation (10 atoms, 4×4×4 k-mesh, 5 steps): 11 s on 4 vCPUs (AMD EPYC).", "r²SCAN single point with band energies, 2 runs (10 atoms, 4×4×4 k-mesh): 6 s (bands at 6 k-points) and 10 s (bands at 33 k-points) on 4 vCPUs (AMD EPYC).", "r²SCAN+SOC single point with band energies (10 atoms, 4×4×4 k-mesh, bands at 8 k-points): 12 s on 4 vCPUs (AMD EPYC).", "r²SCAN+SOC single point with band energies (10 atoms, 4×4×4 k-mesh, with a search for the band edges over many further k-points): 5 s on 16 vCPUs (AMD EPYC).", "Together these used 6.9 vCPU-minutes."]}}